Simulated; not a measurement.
{"formula": "SnF3", "space_group": "P-1", "property": "orbital make-up of the electronic states", "method": {"name": "r²SCAN+rVV10, with Löwdin's projections of the states", "program": "our DFT code", "known_error": "In our tests on 61 crystals, our DFT code and VASP agreed within 0.05 eV on a centre and 1 point on a share nine times in ten, but another choice of orbitals often changes a share by 10 to 60% of itself, and typically moves a centre by 0.1 eV, or by 0.3 for an early metal's d and 0.7 for a metal's p."}, "notes": ["Our DFT code projects the states on free atoms' orbitals, made orthogonal by Löwdin's method, and our own script averages over energy, so counts and shares are approximate.", "A shell's centre is the mean energy of the middle 80% of its filled states, over all its element's atoms, and its marks are the means around their 10% and 90% points. Its count includes its share of the bonds, so a formally empty shell has one too.", "What a shell has below the lowest energy that is counted, as in the 2s bands of N, O and F, is left out, so its count can be short.", "Energies are from the valence-band top, and states are counted down to −12 eV, or −17 for Sn 5s. A shell may have gaps between its marks, so its centre is a mean and needn't be a level. Weight in a distant band can pull a mark far out, and the centre too.", "The shares of the highest filled and the lowest empty state are means over any states that are degenerate with them. Those within 0.3 eV can differ, since a flatter band nearby can outweigh that state.", "The rest of the states lies in shells that aren't named, such as most elements' outer s, or in no orbital, as between the atoms.", "These states are calculated without spin–orbit coupling, which would split Sn 5p.", "The remaining notes are on the crystal's structure and ground state.", "The gap of a halide in r²SCAN+rVV10 is typically 25 to 35% too narrow, by our tests."], "caution": "The crystal's structure or ground state is in some doubt; see the notes after the results.", "structure": {"cell": {"a": 4.019, "b": 7.728, "c": 8.423, "alpha": 69.45, "beta": 75.17, "gamma": 75.67}, "sites": [["Sn", "2i", 0.0587, 0.2617, 0.2393], ["Sn", "2i", 0.2528, 0.7458, 0.257], ["F", "2i", 0.1015, 0.824, 0.4658], ["F", "2i", 0.3961, 0.6859, 1.042], ["F", "2i", 0.19, 0.0167, 0.1317], ["F", "2i", 0.3128, 0.4811, 0.3825], ["F", "2i", 0.2456, 0.2517, 0.7485], ["F", "2i", 0.5417, 0.1297, 0.3105]], "relaxed_in": "r²SCAN+rVV10", "starting_structure": "a calculated one from the Materials Project"}, "values": {"filled_shells": {"Sn 5s": {"electrons_per_atom": 1.1, "centre_eV": -4.04, "lower_mark_eV": -9.0, "upper_mark_eV": -0.2}, "Sn 5p": {"electrons_per_atom": 0.7, "centre_eV": -4.64, "lower_mark_eV": -7.3, "upper_mark_eV": -0.5}, "F 2p": {"electrons_per_atom": 5.6, "centre_eV": -4.2, "lower_mark_eV": -6.6, "upper_mark_eV": -2.6}}, "shares_within_0.3_eV_of_the_valence_band_top_percent": {"Sn 5s": 50, "F 2p": 34, "Sn 5p": 15, "the rest": 1}, "shares_within_0.3_eV_of_the_conduction_band_bottom_percent": {"Sn 5s": 45, "Sn 5p": 22, "F 2p": 22, "the rest": 11}, "shares_of_the_highest_filled_state_percent": {"Sn 5s": 52, "F 2p": 30, "Sn 5p": 17, "the rest": 1}, "shares_of_the_lowest_empty_state_percent": {"Sn 5s": 44, "Sn 5p": 22, "F 2p": 22, "the rest": 12}}, "ground_state": {"method": "r²SCAN+rVV10", "program": "our DFT code", "energy_above_hull_meV_per_atom": 39, "magnetic_order": "none"}, "notes_on_the_results": {"notes": ["The remaining notes are on the crystal's structure and ground state.", "The crystal's relaxation moved far from the starting structure.", "The crystal lies 39 meV per atom above another structure of this formula, one built by analogy with a form of SnGeF₆, in space group C2/c."]}, "run_times": {"this_property": ["Our DFT code, r²SCAN+rVV10 single point with density of states (16 atoms, 112 k-points, 840-point k-mesh for the density of states): 61 s on 16 vCPUs (Intel Xeon)."]}}